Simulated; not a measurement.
{"formula": "MgCo2RuC", "space_group": "P4/mmm", "property": "band gap", "method": {"name": "HSE06, without phonons or spin–orbit coupling", "program": "dft", "known_error": "In our tests HSE06 closed several narrow gaps, of up to 0.3 eV, and an optical one of 0.75 eV. A zero can also be false where the real crystal has a lower symmetry."}, "notes": ["The remaining notes are on the crystal's structure and ground state.", "r²SCAN puts the magnetic metals Cr, Fe and Co too low in energy beside many of their compounds, so one that has been made can seem unstable, most of all where that element is among its competing phases.", "r²SCAN can give a metal moments that are too large, or that the real one lacks, and can choose the wrong order."], "values": {"band_gap_eV": 0.0}, "structure": {"cell": {"a": 3.818, "c": 3.997}, "sites": [["Mg", "1a", 0, 0, 0], ["Co", "2e", 0, 0.5, 0.5], ["Ru", "1c", 0.5, 0.5, 0], ["C", "1d", 0.5, 0.5, 0.5]], "relaxed_in": "r²SCAN", "starting_structure": "a calculated one from the Alexandria database"}, "ground_state": {"method": "r²SCAN", "program": "dft", "energy_above_hull_meV_per_atom": 79, "band_gap_eV": 0.0, "magnetic_order": "antiferromagnetic"}, "run_times": {"this_property": ["HSE06 single point with band energies (10 atoms, 128 k-points, bands at 7 k-points, spin-polarised): 3.8 min on 16 vCPUs (AMD EPYC).", "HSE06 single point (10 atoms, 128 k-points, spin-polarised): 1.7 min on 16 vCPUs (AMD EPYC).", "Together these used 87 vCPU-minutes."]}}